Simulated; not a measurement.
{"formula": "CaIrO3", "space_group": "Pnma", "property": "surface energy and work function", "of": {"face": "(0 0 1)", "termination": "2 O, with O at 0.43 Å beneath it as cut"}, "method": {"name": "r²SCAN on a slab", "program": "dft", "known_error": "In our r²SCAN tests on four faces of Fe and Ni, work functions were 0.25 to 1.0 eV too low, and Fe's mean surface energy matched measurement; other magnets' are untested."}, "notes": ["The slab was started in the crystal's magnetic order, and no other was tried at the face.", "The surface stress is rough: in our test on one face of a metal, it went from 0.8 to 1.9 N/m with the mesh and the thickness.", "The moments are sizes, for each element's outermost atoms, however deep those lie. Each is within a sphere whose radius is about 0.4 of its atom's shortest bond, so a change in that bond at the face changes the value by that alone.", "The cut breaks 13.9 Ca–O (2.26 to 2.54 Å) and 9.3 Ir–O (2.02 Å) bonds per nm², for the two new faces together.", "The slab is bare and stoichiometric. A learned potential (PET-OMat) chose its cut and starting positions, from which r²SCAN relaxed it. A reconstruction may have been missed, and no other thickness was tried.", "The values leave out spin–orbit coupling.", "The remaining notes are on the crystal's structure and ground state.", "A real form can lie above another if it is made at high pressure or temperature. DFT can also misrank two forms, as r²SCAN puts rutile above anatase, and hcp Co above bcc.", "Without a U, r²SCAN can turn an insulating oxide or halide with moments into a metal.", "r²SCAN can give a metal moments that are too large, or that the real one lacks, and can choose the wrong order."], "caution": "The crystal's structure or ground state is in some doubt; see the notes after the results.", "structure": {"cell": {"a": 5.632, "b": 7.657, "c": 5.296}, "sites": [["Ca", "4c", 0.0653, 0.25, 0.4798], ["Ir", "4a", 0, 0, 0], ["O", "4c", 0.4593, 0.25, 0.6082], ["O", "8d", 0.1965, 0.5532, 0.69]], "relaxed_in": "r²SCAN", "starting_structure": "a calculated one from the Materials Project", "slab": {"atoms": 40, "thickness_A": 10.6, "surface_cell": {"a": 5.63, "b": 7.66, "gamma": 90.0}}}, "values": {"surface_energy_J_per_m2": 1.6, "work_function_eV": 4.53, "tensile_surface_stress_averaged_over_directions_N_per_m": 1.8, "outer_atoms_move_out_from_slab_middle_A": {"O": -0.06}, "moment_within_spheres_of_topmost_atoms_μB": {"Ir": 0.49}, "their_moment_within_spheres_in_the_crystal_μB": {"Ir": 0.46}}, "ground_state": {"method": "r²SCAN", "program": "dft", "energy_above_hull_meV_per_atom": 39, "magnetic_order": "ferromagnetic"}, "notes_on_the_results": {"notes": ["The remaining notes are on the crystal's structure and ground state.", "The crystal lies 39 meV per atom above another structure of this formula, a measured one (COD 9010357) in space group Cmcm.", "The moments vanish in a run with spin–orbit coupling, so the magnetic order that is given may exist only without it."]}, "run_times": {"this_property": ["The learned potential PET-OMat, first guess at the structure, which DFT may not use (20 atoms): 11 s on 4 vCPUs (Intel Xeon).", "The learned potential PET-OMat, screening and relaxations of candidate slabs, 4 runs: from 1.7 min (at most 96 atoms, 1 face) to 6.0 min (at most 96 atoms, 11 faces) on 16 vCPUs (AMD EPYC), summing to 15 min.", "r²SCAN relaxation in a fixed cell, 4 runs (40 atoms, spin-polarised, cell with vacuum): from 2.4 min (35 k-points, 7 steps) to 3.3 min (35 k-points, 8 steps) on 16 vCPUs (AMD EPYC), summing to 11 min.", "r²SCAN single point, 5 runs (spin-polarised): from 45 s (20 atoms, 1,040 k-points) to 3.4 min (40 atoms, 88 k-points, cell with vacuum) on 16 vCPUs (AMD EPYC), summing to 11 min.", "r²SCAN single point (20 atoms, 990 k-points, spin-polarised): 4 s on one H100 GPU.", "Together these used 9.9 vCPU-hours and 4 s of an H100.", "These runs were for 3 cuts of its faces together."]}}